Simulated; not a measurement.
{"formula": "Sr2Pt4GeSi3", "space_group": "P-4m2", "property": "electric field gradients and quadrupole couplings", "method": {"name": "r²SCAN", "program": "dft", "known_error": "These runs use's own PAW data, which differ from the ground state's."}, "notes": ["The gradients are for atoms at rest. Vzz is the tensor's principal value of largest size. A coupling is the size of eQVzz/h, for the isotope's tabulated quadrupole moment Q (Stone, IAEA, INDC(NDS)-0833, 2021). A site's number counts its element's sites in the structure's order.", "Spin–orbit coupling is left out, which can move the gradients at and beside Pt. In our tests it moved some heavy elements' by next to nothing, and Bi's in Bi₂Se₃ by over half."], "caution": "Some of these results are doubtful; see the notes after them.", "values": {"sites": {"Sr": {"Vzz_1e21_V_per_m2": 2.19, "asymmetry": 0.2, "isotope": "87Sr", "quadrupole_coupling_size_MHz": 16.1, "highest_NQR_line_MHz": 2.68}, "Pt1": {"Vzz_1e21_V_per_m2": 10.2, "asymmetry": 0.0, "Vzz_axis": "along c"}, "Pt2": {"Vzz_1e21_V_per_m2": 10.4, "asymmetry": 0.0, "Vzz_axis": "along c"}, "Pt3": {"Vzz_1e21_V_per_m2": -5.34, "asymmetry": 0.6, "Vzz_axis": "along c (towards a neighbouring Si)"}, "Ge": {"Vzz_1e21_V_per_m2": -8.57, "asymmetry": 0.0, "isotope": "73Ge", "quadrupole_coupling_size_MHz": 40.6, "highest_NQR_line_MHz": 6.77}, "Si1": {"Vzz_1e21_V_per_m2": -3.27, "asymmetry": 0.0}, "Si2": {"Vzz_1e21_V_per_m2": -0.89, "asymmetry": 0.02}}}, "structure": {"cell": {"a": 4.34, "c": 9.898}, "sites": [["Sr", "2g", 0, 0.5, 0.2536], ["Pt", "1a", 0, 0, 0], ["Pt", "1b", 0.5, 0.5, 0], ["Pt", "2g", 0, 0.5, 0.6271], ["Ge", "1c", 0.5, 0.5, 0.5], ["Si", "1d", 0, 0, 0.5], ["Si", "2g", 0, 0.5, 0.8769]], "relaxed_in": "r²SCAN", "starting_structure": "a calculated one from the Alexandria database"}, "ground_state": {"method": "r²SCAN", "program": "dft", "energy_above_hull_meV_per_atom": 27, "magnetic_order": "none"}, "notes_on_the_results": {"notes": ["At Pt3, a coarser mesh of k-points changes the gradient by 7%.", "By Löwdin's projections in the DFT code, Pt1's d orbitals hold 9.01 electrons, and dxy + dx²−y² − (dxz + dyz)/2 − dz² is −0.07, with z along the axis of Vzz; Pt2's d orbitals hold 9.01 electrons, and dxy + dx²−y² − (dxz + dyz)/2 − dz² is −0.07, with z along the axis of Vzz; Pt3's d orbitals hold 8.95 electrons, and dxy + dx²−y² − (dxz + dyz)/2 − dz² is −0.07, with z along the axis of Vzz. These counts move charge from anions to cations, so they compare only between sites with like neighbours, and to about 0.03 electron. A positive imbalance makes Vzz more positive, but uneven p orbitals, which aren't counted, often outweigh it.", "The gradient at Pt1, Pt2 and Pt3 is what is left of large parts that cancel.", "At Sr, Ge, Si1 and Si2, a coarser mesh of k-points may change the gradient by up to a quarter, or by 0.04 × 10²¹ V/m² where it is small.", "We haven't compared a gradient at Pt1, Pt2 and Pt3 with measurement, so the known error doesn't cover it."]}, "run_times": {"this_property": ["r²SCAN single point with electric field gradients (10 atoms, 2,250 k-points): 5.1 min on 4 vCPUs (Intel Xeon).", "r²SCAN single point with electric field gradients on a coarser k-mesh as a check (10 atoms, 968 k-points): 69 s on 4 vCPUs (Intel Xeon).", "r²SCAN single point (10 atoms, 486 k-points): 38 s on 4 vCPUs (AMD EPYC).", "Together these used 28 vCPU-minutes."]}}